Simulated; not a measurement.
{"title": "Selective deposition: the packing of a layer of HexSH [hexanethiol] on bare Mo(110)", "series": [{"series": "Selective deposition: a layer of HexSH [hexanethiol] on each surface", "what_changes": "the surface"}, {"series": "Selective deposition: a layer of each inhibitor on bare Mo(110)", "what_changes": "the inhibitor"}], "layer": "a layer of C₆H₁₃S from HexSH, held by S–Mo bonds", "equation": "HexSH → C₆H₁₃S* + ½ H₂", "notation": "A star marks what is bound to the surface.", "method": {"slab": "The slab was cut from the bulk crystal, with 4 atomic layers. The lowest 2 are held at the bulk's places. Its pattern was then repeated in a wider cell. For this record DFT relaxed all but the 44 held atoms of the slab's 88 (Mo₈₈), in a periodic cell of 12.96 by 13.34 Å at 117° (1.54 nm²) that is 30 Å high.", "dft": "Plane-wave PAW DFT, with a cutoff of 510 eV (around which the plane waves fade out), a 2×2 mesh of k-points shifted from Γ by 0.5 and 0.5 of a step, Gaussian smearing of 0.2 eV and a dipole correction. Each gas is one molecule in a box, at the same cutoff. Structures were converged on r²SCAN+rVV10's own forces, nearly always to 0.04 eV/Å, and to 0.1 unless a doubt says otherwise, by our optimiser, in which a learned potential only chooses the next point. Each energy is then a single point with a search for lower electronic states, magnetic ones included. The values in optB88-vdW, rev-vdW-DF2 and RPBE are such single points on r²SCAN+rVV10's structures, and not those methods' own minima or saddles. RPBE has no dispersion term, so can put a state that dispersion binds, as it does a large adsorbed molecule, far too high.", "form": "Its form is the product of a first reaction on the clean face: scission of its S–H bond. Our rule on r²SCAN+rVV10's rates picked it as the likeliest to last, of the forms that were calculated. The hydrogen that it leaves on the face is taken to go as H₂, with no barrier calculated. The fragment may well go on to lose more, which this layer leaves out.", "search": "Molecules were added one at a time, from 981 starts in all, which the potential PET-MAD (PET-MAD-S 1.6, learned from r²SCAN without spin), with D3(BJ) added, relaxed and ranked. The molecules could change their sites, and evenly spaced starts were tried too. The best were also annealed from 450 K with a second learned potential. At each listed coverage DFT took a few steps from the best few of each search, and relaxed the lowest. A lower packing may exist.", "lower_forms": "In r²SCAN+rVV10, the search for a precursor's reactions on this layer found the cell with 8 molecules 0.06 eV lower and the layer with a hole 0.24 eV lower. In r²SCAN+rVV10, a start from the packing of an inhibitor with other tails found the cell with 2 molecules 0.08 eV lower, the cell with 6 molecules 0.12 eV lower, the cell with 7 molecules 0.11 eV lower and the cell with 10 molecules 0.28 eV lower. DFT relaxed each such form, in which molecules or protons have moved, and perhaps some of the face's own atoms and bonds. The energies below are the lowest forms', but the structures, their other properties and the run times are the first search's. RPBE wasn't run on all those forms, so some energies lack it."}, "known_errors": ["This method's transition states missed our check against measurements: r²SCAN+rVV10 put 18 of 19, mostly of small molecules on silicon and metals, lower against the gas than experiments do, and was off by 0.38 eV on average (76% of their mean size, or 3.7 decades in a rate at 250 °C), and rev-vdW-DF2 by 0.30 eV (59%). A second check judged r²SCAN+rVV10's mean errors by pass marks that we fixed beforehand. Its measurements are mostly of small molecules, and its desorptions mostly of weakly bound ones, near 200 K. The 55 free-energy barriers to desorption from metals were 22% off, mostly too high, which passes, but is no better than guessing one value for all (rev-vdW-DF2 was 30% off, mostly too low, and misses). Without Au and Ag r²SCAN+rVV10's error is 32%, which would miss. The 31 on bare oxides and graphite were 18% off, which passes (rev-vdW-DF2 was 29% off, and misses). The 20 prefactors of desorption were 1.5 decades off, mostly too high, which only just passes, but is no better than guessing one value for all. The 16 free-energy barriers to a first reaction on metals were 26% off, mostly too low, which misses (rev-vdW-DF2 was 26% off, mostly too low, and misses). The 14 free-energy barriers to a layer's decomposition on metals were 51% off, mostly too high, which misses, and is no better than guessing one value for all (rev-vdW-DF2 was 50% off, and misses). The worst was four times too high, in a perfect layer that left its fragments no free site, and 3 more layers gave no value. The 10 chances that a precursor reacts at a collision were 4.2 decades off, too high in 8, which misses, and is no better than guessing one value for all (rev-vdW-DF2 was 4.0 decades off, too high in 8, and misses). About half of those references are our estimates from the dose that saturates a face, whereas the calculation is for its best site. The 12 chances that H₂ or CH₄ reacts at a collision with a metal were 1.6 decades off, too high in 12, which passes (rev-vdW-DF2 was 1.0 decades off, too high in 10, and passes). The 43 full layers' densities were 27% off, which misses. On metals the outcome was right for 42 of 43 molecules that react on heating, and 18 of 27 that leave whole, which misses. Another 5 of its slowest cases hadn't ended. No rate was checked for a precursor of Mo, Ru or Hf, on a native oxide, or for any precursor on a layer.", "Of 30 random early layers that were searched again, twice as hard and from another seed, 28 (nine on conductors) were compared in r²SCAN+rVV10, as the other two had since been given another form. The full layer's count changed in 10 (36%), by one molecule in seven and by two in three, so its density is rough. At the same coverage the mean energy of adding moved by 0.05 eV on average (4% of its mean size), either way. The first molecule's moved by over 0.1 eV in five, and by 0.69 eV (32%) at most.", "Every molecule takes one form, that of the first on the clean face, and counts only if it lies about as close to the face as that. Later reactions, such as further bonds to the face or cross-links, are left out, as are the barriers to adding each molecule. The cell holds a whole number of molecules, so the density comes in steps of 0.65 per nm². A real layer has disorder and gaps that so small a cell can't show.", "Energies are electronic ones, extrapolated to no smearing, with no zero-point, thermal or entropy terms and no spin–orbit coupling. They hold for this slab and coverage, and the slab's size wasn't varied for this case.", "These are calculated steps on ideal slabs, and no forecast of whether or where a film grows, even where the methods agree. A rule that we built on such steps called 22 of 50 published cases of selective deposition rightly (44%), where always saying “no selectivity” gets 25."], "coverages": {"about": "An energy of adding is the equation's, for each molecule that was added since the row before, and is negative where that is favourable. Heights are those of each molecule's top atom above the clean face's four highest heavy atoms. The hidden share and the widest opening (a circle's diameter) are of the molecules' van der Waals spheres, seen from straight above. The spacing is the mean distance to the nearest molecule's foot. Charges are Bader's, for each molecule's largest fragment. All but the energies are r²SCAN+rVV10's.", "in_order": [{"molecules": 0, "per_nm2": 0.0, "dipole_e_Å": 0.1, "work_function_eV": 4.76}, {"molecules": 1, "per_nm2": 0.7, "energy_of_adding_eV": {"r²SCAN+rVV10": -3.25, "rev-vdW-DF2": -2.99, "optB88-vdW": -3.0, "RPBE": -1.56}, "bonds_to_the_face": {"S–Mo": {"for_each_molecule": 3.0, "mean_Å": 2.43}}, "heights_Å": [5.0], "spacing_Å": 13.0, "hidden_share": 0.27, "widest_opening_Å": 8.3, "charge_e": -0.64, "dipole_e_Å": 0.79, "work_function_eV": 3.95}, {"molecules": 2, "per_nm2": 1.3, "bonds_to_the_face": {"S–Mo": {"for_each_molecule": 3.0, "mean_Å": 2.43}}, "heights_Å": [5.1, 5.2], "spacing_Å": 5.4, "hidden_share": 0.53, "widest_opening_Å": 5.0, "charge_e": -0.68, "dipole_e_Å": 1.18, "work_function_eV": 3.47}, {"molecules": 3, "per_nm2": 2.0, "bonds_to_the_face": {"S–Mo": {"for_each_molecule": 3.0, "mean_Å": 2.43}}, "heights_Å": [5.2, 5.2, 5.5], "spacing_Å": 4.9, "hidden_share": 0.79, "widest_opening_Å": 3.1, "charge_e": -0.7, "dipole_e_Å": 1.37, "work_function_eV": 3.24}, {"molecules": 4, "per_nm2": 2.6, "bonds_to_the_face": {"S–Mo": {"for_each_molecule": 3.2, "mean_Å": 2.48}}, "heights_Å": [5.3, 5.4, 5.4, 8.8], "spacing_Å": 5.1, "hidden_share": 0.91, "widest_opening_Å": 1.2, "charge_e": -0.69, "dipole_e_Å": 1.55, "work_function_eV": 3.04}, {"molecules": 5, "per_nm2": 3.3, "bonds_to_the_face": {"S–Mo": {"for_each_molecule": 3.2, "mean_Å": 2.47}}, "heights_Å": [5.4, 5.5, 8.3, 9.8, 9.9], "spacing_Å": 4.5, "hidden_share": 0.96, "widest_opening_Å": 1.4, "charge_e": -0.67, "dipole_e_Å": 1.63, "work_function_eV": 2.93}, {"molecules": 6, "per_nm2": 3.9, "bonds_to_the_face": {"S–Mo": {"for_each_molecule": 3.2, "mean_Å": 2.47}}, "heights_Å": [7.8, 8.1, 8.2, 8.5, 8.5, 9.2], "spacing_Å": 3.9, "hidden_share": 1.0, "widest_opening_Å": 0.2, "charge_e": -0.66, "dipole_e_Å": 1.73, "work_function_eV": 2.81}, {"molecules": 7, "per_nm2": 4.6, "bonds_to_the_face": {"S–Mo": {"for_each_molecule": 3.4, "mean_Å": 2.52}}, "heights_Å": [8.8, 9.2, 9.3, 9.4, 9.4, 9.9, 10.2], "spacing_Å": 3.8, "hidden_share": 1.0, "widest_opening_Å": 0.1, "charge_e": -0.66, "dipole_e_Å": 1.89, "work_function_eV": 2.62}, {"molecules": 8, "per_nm2": 5.2, "bonds_to_the_face": {"S–Mo": {"for_each_molecule": 3.1, "mean_Å": 2.46}}, "heights_Å": [9.5, 9.5, 9.6, 9.7, 9.7, 9.8, 9.8, 10.0], "spacing_Å": 3.7, "hidden_share": 1.0, "widest_opening_Å": 0.0, "charge_e": -0.65, "dipole_e_Å": 2.02, "work_function_eV": 2.46}, {"molecules": 9, "per_nm2": 5.9, "is": "the full layer", "bonds_to_the_face": {"S–Mo": {"for_each_molecule": 3.0, "mean_Å": 2.52}}, "heights_Å": [10.1, 10.1, 10.2, 10.2, 10.2, 10.2, 10.2, 10.2, 10.3], "spacing_Å": 3.8, "hidden_share": 1.0, "widest_opening_Å": 0.0, "charge_e": -0.62, "dipole_e_Å": 1.89, "work_function_eV": 2.61}, {"molecules": 10, "per_nm2": 6.5, "is": "one more than the full layer", "bonds_to_the_face": {"S–Mo": {"for_each_molecule": 3.0, "mean_Å": 2.47}}, "heights_Å": [10.6, 10.6, 10.6, 10.7, 10.7, 10.7, 10.7, 10.7, 10.7, 10.7], "spacing_Å": 3.4, "hidden_share": 1.0, "widest_opening_Å": 0.1, "charge_e": -0.61, "dipole_e_Å": 2.18, "work_function_eV": 2.28}]}, "full_layer": {"criterion": "By our own criterion the layer is full once further molecules would each gain over 2.0 eV less than the first, on average. That is, roughly and within bounds of our own, how much more weakly a molecule could bind and still be taken up and stay at 200 °C.", "molecules": 9, "per_nm2": 5.9, "count_by_each_method_among_the_listed_coverages": {"r²SCAN+rVV10": 9, "rev-vdW-DF2": 9, "optB88-vdW": 9}}, "values": [{"quantity": "the energy of adding the first molecule", "eV": {"r²SCAN+rVV10": -3.25, "rev-vdW-DF2": -2.99, "optB88-vdW": -3.0, "RPBE": -1.56}, "agreement": "The slab's 3 methods with dispersion agree on the sign, and span 0.26 eV, or 8% of r²SCAN+rVV10's value. RPBE, without dispersion, has the same sign as r²SCAN+rVV10."}, {"quantity": "the mean energy of adding a molecule, up to the full layer", "eV": {"r²SCAN+rVV10": -2.9, "rev-vdW-DF2": -2.69, "optB88-vdW": -2.86, "RPBE": -1.02}, "agreement": "The slab's 3 methods with dispersion agree on the sign, and span 0.21 eV, or 7% of r²SCAN+rVV10's value. RPBE, without dispersion, has the same sign as r²SCAN+rVV10."}], "notes": ["On a 3×3 mesh of k-points, r²SCAN+rVV10 moves the first molecule's energy by +0.00 eV (0%).", "On a 3×3 mesh of k-points, r²SCAN+rVV10 moves the full layer's mean energy by +0.00 eV (0%)."], "structure": {"about": "The full layer as r²SCAN+rVV10 relaxed it, in Å, without the hydrogens on carbon. The vacuum lies along +z.", "cell_in_the_plane": [[12.96, 0.0], [-6.1, 11.86]], "molecules": ["C -7.54 8.85 21.94; C -6.61 8.46 20.80; C -6.81 9.29 19.54; C -5.87 8.88 18.40; C -6.07 9.69 17.12; C -5.07 9.30 16.06; S -5.18 10.31 14.49", "C -3.51 0.93 21.88; C -2.57 0.48 20.78; C -2.68 1.30 19.50; C -1.79 0.81 18.37; C -1.88 1.70 17.14; C -0.98 1.29 15.99; S -1.06 2.64 14.72", "C -5.56 4.92 21.91; C -4.59 4.56 20.79; C -4.80 5.37 19.52; C -3.82 4.99 18.42; C -4.01 5.71 17.09; C -2.90 5.31 16.14; S -3.08 5.85 14.38", "C -2.57 7.51 21.94; C -1.61 7.14 20.82; C -1.83 7.95 19.55; C -0.87 7.56 18.43; C -1.08 8.34 17.13; C -0.05 7.93 16.09; S -0.20 8.80 14.45", "C 1.50 -0.34 21.94; C 2.46 -0.78 20.85; C 2.30 -0.01 19.55; C 3.23 -0.49 18.44; C 3.09 0.33 17.16; C 4.01 -0.09 16.03; S 3.92 1.20 14.71", "C -0.59 3.61 21.86; C 0.35 3.20 20.73; C 0.24 4.08 19.49; C 1.17 3.62 18.38; C 1.13 4.46 17.10; C 2.17 3.92 16.14; S 2.10 4.54 14.39", "C 2.45 6.20 21.92; C 3.38 5.81 20.78; C 3.21 6.67 19.53; C 4.15 6.24 18.41; C 3.99 7.03 17.11; C 5.04 6.61 16.11; S 4.86 7.34 14.40", "C 0.39 10.16 21.93; C 1.36 9.72 20.84; C 1.20 10.50 19.54; C 2.13 10.01 18.43; C 1.99 10.83 17.15; C 2.91 10.39 16.02; S 2.83 11.63 14.64", "C 4.42 2.30 21.86; C 5.39 1.90 20.76; C 5.26 2.72 19.48; C 6.23 2.27 18.41; C 6.16 3.05 17.09; C 7.26 2.56 16.17; S 7.13 3.05 14.39"], "atoms_of_the_face_that_they_are_bonded_to": "Mo 6.10 6.48 12.55; Mo 4.15 11.36 12.62; Mo 3.78 8.64 12.56; Mo 3.46 5.96 12.77; Mo 7.98 1.65 12.62; Mo 1.52 10.80 12.70; Mo 1.12 8.10 12.57; Mo 0.76 5.43 12.57; Mo 5.72 3.81 12.57; Mo 5.28 1.09 12.67; Mo -1.16 10.25 12.59; Mo -1.55 7.54 12.74; Mo -1.88 4.88 12.55; Mo 3.03 3.27 12.59; Mo 2.68 0.55 12.68; Mo -3.83 9.73 12.58; Mo 8.75 7.05 12.56; Mo 8.43 4.37 12.76; Mo 0.35 2.71 12.69; Mo 0.00 0.00 12.60; Mo 6.46 9.16 12.72; Mo 10.68 2.14 12.64"}, "run_times": ["search for a layer's packing with the learned potential PET-MAD and D3(BJ), 10 runs (108 to 288 atoms): 294 to 2,052 s each on 32 vCPUs (AMD EPYC, Intel Xeon).", "r²SCAN+rVV10 relaxation, with the learned potential PET-MAD choosing the steps, 3 runs (88 to 248 atoms): 104 to 1,932 s each on 16 vCPUs (AMD EPYC, Intel Xeon).", "r²SCAN+rVV10 single point, with a search for lower electronic states, 13 runs (88 to 288 atoms): 963 to 4,765 s each on 16 vCPUs (AMD EPYC, Intel Xeon).", "anneals by molecular dynamics, and relaxations with a learned potential, and not DFT, 10 runs (108 to 288 atoms): 99 to 208 s each on one shared H100.", "r²SCAN+rVV10 start of a relaxation, with the learned potential PET-MAD choosing the steps, 50 runs (108 to 288 atoms): 218 to 1,824 s each on 16 vCPUs (AMD EPYC, Intel Xeon).", "r²SCAN+rVV10 relaxation of a molecule in the DFT code, with the learned potential PET-MAD choosing the steps, 2 runs (2 to 21 atoms): 13 to 70 s each on 8 vCPUs (AMD EPYC).", "r²SCAN+rVV10 single point of a molecule in the DFT code, with a search for lower electronic states, 2 runs (2 to 21 atoms): 14 to 70 s each on 8 vCPUs (AMD EPYC).", "search for a layer's weakest molecule with the learned potential PET-MAD and D3(BJ) (268 atoms): 155 s on 16 vCPUs (AMD EPYC).", "rev-vdW-DF2 single point, with a search for lower electronic states, 12 runs (88 to 288 atoms): 469 to 3,378 s each on 16 vCPUs (AMD EPYC, Intel Xeon).", "optB88-vdW single point, with a search for lower electronic states, 12 runs (88 to 288 atoms): 574 to 3,015 s each on 16 vCPUs (AMD EPYC, Intel Xeon).", "RPBE single point, with a search for lower electronic states, 12 runs (88 to 288 atoms): 534 to 2,769 s each on 16 vCPUs (AMD EPYC, Intel Xeon).", "rev-vdW-DF2 single point of a molecule in the DFT code, with a search for lower electronic states, 2 runs (2 to 21 atoms): 14 to 48 s each on 8 vCPUs (AMD EPYC).", "optB88-vdW single point of a molecule in the DFT code, with a search for lower electronic states, 2 runs (2 to 21 atoms): 14 to 50 s each on 8 vCPUs (AMD EPYC).", "RPBE single point of a molecule in the DFT code, with a search for lower electronic states, 2 runs (2 to 21 atoms): 7 to 26 s each on 8 vCPUs (AMD EPYC).", "r²SCAN+rVV10 single point, with a search for lower electronic states, 3 runs (88 to 268 atoms): 827 to 1,463 s each on 32 vCPUs (AMD EPYC, Intel Xeon)."]}